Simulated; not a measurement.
{"formula": "Ba6Ga3O", "space_group": "P2_1", "property": "magnetic moments under pressure", "method": {"name": "r²SCAN, from cells of slightly less and more volume with the shape and atoms relaxed, at 0 K", "program": "dft", "known_error": "In our tests of r²SCAN on three strongly magnetic metals, the net moment's fall with pressure was within 12% of the measured one in two of them, but three times too small in YFe₂, and in 29 crystals whose d ln m/d ln V was 1 or more, another meta-GGA found no magnetic order in half, and typically differed by a factor of two in the rest."}, "notes": ["The remaining notes are on the crystal's structure and ground state.", "r²SCAN can give a metal moments that are too large, or that the real one lacks, and can choose the wrong order."], "structure": {"cell": {"a": 9.709, "b": 7.923, "c": 11.235, "beta": 115.22}, "sites": [["Ba", "2a", 0.0558, 0, 0.0202], ["Ba", "2a", 0.0811, 0.9161, 0.413], ["Ba", "2a", 0.3179, 0.1359, 0.8036], ["Ba", "2a", 0.3212, 0.6545, 0.8292], ["Ba", "2a", 0.3425, 0.6459, 0.2988], ["Ba", "2a", 0.3862, 0.1542, 0.332], ["Ga", "2a", 0.0445, 0.3894, 0.3285], ["Ga", "2a", 0.2702, 0.3968, 0.5394], ["Ga", "2a", 0.3213, 0.3756, 0.05], ["O", "2a", 0.2002, 0.9126, 0.2497]], "relaxed_in": "r²SCAN", "starting_structure": "a calculated one from the Alexandria database"}, "values": {"log_moment_slope_with_log_volume": 0.52, "hydrostatic_bulk_modulus_GPa": 16.0}, "ground_state": {"method": "r²SCAN", "program": "dft", "energy_above_hull_meV_per_atom": 62, "magnetic_order": "ferromagnetic"}, "notes_on_the_results": {"notes": ["With 2% less and more volume (steps of 0.02 in ln V), and the shape and atoms relaxed, in the same magnetic order, the pressure changes by +0.32 and −0.32 GPa, which is a bulk modulus of 16.0 GPa. Each 1% of volume changes a by 0.10%, b by 0.42% and c by 0.43%, and the angles too.", "The integral of the spin density's size, which is 0.25 μB per atom, changes by −1.22% when squeezed and by +0.86% when stretched, so d ln m/d ln V is 0.52. The net moment changes by 0.000 and −0.001 μB per formula unit.", "The remaining notes are on the crystal's structure and ground state.", "The crystal's relaxation began in space group Cmc2_1 with 20 atoms in the primitive cell, and didn't keep that symmetry."]}, "run_times": {"this_property": ["r²SCAN relaxation in a fixed cell, 9 runs (40 atoms, 72 k-points, spin-polarised): from 33 min (4 steps) to 2.6 h (8 steps) on 16 vCPUs, summing to 15 h."]}}